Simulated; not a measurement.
{"formula": "Cs5Rb3F8", "space_group": "R-3m", "property": "refractive index and optical absorption", "method": {"name": "r²SCAN by independent particles, moved to HSE06's gap, without excitons, local fields, phonons or spin–orbit coupling", "program": "dft", "known_error": "In our tests on 54 crystals with direct gaps over 1.2 eV, it missed the refractive index measured below the gap by 3% on average, while Abbe numbers were about a quarter too high, and absorption near the edge was often only half the measured."}, "notes": ["The onsets rest on HSE06's gap, which is too narrow in such halides, and leave out excitons, which lower a real edge and so take back part of that error. In our tests on five, that gap lay from 1.5 eV under the measured edge of absorption to 0.3 above it.", "The remaining notes are on the crystal's structure and ground state.", "The gap of a halide in r²SCAN is typically 25 to 35% too narrow, by our tests."], "caution": "Some of these results are doubtful; see the notes after them.", "structure": {"cell": {"a": 8.305, "c": 20.379}, "sites": [["Cs", "3a", 0, 0, 0], ["Cs", "3b", 0, 0, 0.5], ["Cs", "9d", 0.5, 0, 0.5], ["Rb", "9e", 0.5, 0, 0], ["F", "6c", 0, 0, 0.2552], ["F", "18h", 0.1628, 0.8372, 0.5872]], "relaxed_in": "r²SCAN", "starting_structure": "a calculated one from the Alexandria database"}, "values": {"refractive_index_at_long_wavelengths": 1.49, "electronic_permittivity": 2.23, "refractive_index_at_589_nm": 1.5, "birefringence_at_long_wavelengths": 0.001, "birefringence_at_589_nm": 0.001, "abbe_number": 79, "onset_of_direct_absorption_at_1_per_μm_eV": 7.65, "onset_above_band_gap_eV": 0.38, "onset_of_direct_absorption_at_10_per_μm_eV": 8.41, "direct_absorption_at_589_nm_per_μm": 0, "efficiency_of_an_ideal_solar_cell_0.5_μm_thick_by_direct_absorption_percent": 0.0}, "ground_state": {"method": "r²SCAN", "program": "dft", "energy_above_hull_meV_per_atom": 8, "magnetic_order": "none"}, "notes_on_the_results": {"notes": ["Every transition is moved up by 1.16 eV, which makes the least direct gap 7.27 eV, as in HSE06. That is also its band gap.", "The transition across r²SCAN's least direct gap, at Γ, is weak: its Kane energy 2|p|²/m is 0.19 eV, as a mean over polarisations (0.20 across c and 0.19 along c). That is summed over the 3 transitions within about 0.03 eV of the lowest. The first transition at that point whose mean Kane energy is 1 eV or more lies 0.37 eV higher.", "Direct absorption that is under 1 per μm, but can still matter in a thick piece, begins at the least direct gap of 7.27 eV.", "The polarisations' onsets lie close together: their spread, from where one reaches 1 per μm to where all do, is 0.01 eV.", "Up to 14 eV, the mean ε₂, smoothed by 0.1 eV, has peaks of 1.6 at 10.4 eV and 1.6 at 11.9 eV.", "Spin–orbit coupling, which is left out, narrows the band gap by 0.06 eV, and may move the onsets by as much."]}, "run_times": {"this_property": ["HSE06 single point with band energies (16 atoms, 16 k-points, bands at 2 k-points): 23 s on 16 vCPUs (Intel Xeon).", "r²SCAN single point with independent-particle optics (16 atoms, 50 k-points, 144 bands, k·p interpolation between the k-points): 77 s on 4 vCPUs (Intel Xeon).", "r²SCAN single point with independent-particle optics (16 atoms, 50 k-points, 1 k-point for the optics, 47 empty bands): 24 s on 4 vCPUs (Intel Xeon).", "Together these used 13 vCPU-minutes."]}}